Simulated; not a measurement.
{"formula": "TlAlTiO4", "space_group": "Imm2", "property": "electric field gradients and quadrupole couplings", "method": {"name": "r²SCAN", "program": "dft", "known_error": "In our tests on 74 crystals, 83 quadrupole couplings of various elements lay typically 10% from the measured ones, and within 25% four times in five, though small ones can be far off."}, "notes": ["The gradients are for atoms at rest. Vzz is the tensor's principal value of largest size. A coupling is the size of eQVzz/h, for the isotope's tabulated quadrupole moment Q (Stone, IAEA, INDC(NDS)-0833, 2021). A site's number counts its element's sites in the structure's order.", "Spin–orbit coupling is left out, which can move the gradients at and beside Tl. In our tests it moved some heavy elements' by next to nothing, and Bi's in Bi₂Se₃ by over half.", "We haven't compared a gradient at Tl1 and Tl2 with measurement, so the known error doesn't cover it.", "The remaining notes are on the crystal's structure and ground state.", "In a wide-gap oxide of Ti, V, Nb, Ta, Mo or W, the gap in r²SCAN is typically 0 to 15% below the measured edge of absorption, by our tests.", "With spin–orbit coupling a gap in r²SCAN is usually too narrow, so it needn't be nearer the real one than the gap without."], "structure": {"cell": {"a": 5.708, "b": 8.396, "c": 9.946}, "sites": [["Tl", "2a", 0, 0, 0], ["Tl", "2b", 0, 0.5, 0.1586], ["Al", "4d", 0, 0.1939, 0.395], ["Ti", "4d", 0, 0.2845, 0.7393], ["O", "2a", 0, 0, 0.3461], ["O", "2b", 0, 0.5, 0.7422], ["O", "4d", 0, 0.2187, 0.5698], ["O", "8e", 0.2457, 0.2978, 0.3267]], "relaxed_in": "r²SCAN", "starting_structure": "a calculated one, made by putting other elements into a structure from the Materials Project or the Crystallography Open Database and relaxing it with the learned potential PET-OMat"}, "values": {"sites": {"Tl1": {"Vzz_1e21_V_per_m2": -4.94, "asymmetry": 0.3}, "Tl2": {"Vzz_1e21_V_per_m2": -5.95, "asymmetry": 0.3}, "Al": {"Vzz_1e21_V_per_m2": -2.13, "asymmetry": 0.42, "Vzz_axis": "towards a neighbouring O", "isotope": "27Al", "quadrupole_coupling_size_MHz": 7.54, "highest_NQR_line_MHz": 2.19}, "Ti": {"Vzz_1e21_V_per_m2": -1.67, "asymmetry": 0.77, "isotope": "49Ti", "quadrupole_coupling_size_MHz": 9.99, "highest_NQR_line_MHz": 2.0}, "O1": {"Vzz_1e21_V_per_m2": 3.53, "asymmetry": 0.44, "isotope": "17O", "quadrupole_coupling_size_MHz": 2.18, "highest_NQR_line_MHz": 0.633}, "O2": {"Vzz_1e21_V_per_m2": 1.8, "asymmetry": 0.13, "isotope": "17O", "quadrupole_coupling_size_MHz": 1.11, "highest_NQR_line_MHz": 0.333}, "O3": {"Vzz_1e21_V_per_m2": 2.07, "asymmetry": 0.38, "isotope": "17O", "quadrupole_coupling_size_MHz": 1.28, "highest_NQR_line_MHz": 0.374}, "O4": {"Vzz_1e21_V_per_m2": 1.39, "asymmetry": 0.19, "isotope": "17O", "quadrupole_coupling_size_MHz": 0.858, "highest_NQR_line_MHz": 0.255}}}, "ground_state": {"method": "r²SCAN", "program": "dft", "energy_above_hull_meV_per_atom": 49, "magnetic_order": "none"}, "notes_on_the_results": {"notes": ["By Löwdin's projections, Al's p orbital along the axis of Vzz holds 0.41 electrons, and the two across it 0.42 each on average. These counts move charge from anions to cations, so they compare only between sites with like neighbours, and to about 0.03 electron. In our tests an imbalance of under 0.2 electron followed the gradient poorly."]}, "run_times": {"this_property": ["r²SCAN single point with electric field gradients (14 atoms, 192 k-points): 37 s on 4 vCPUs (Intel Xeon).", "r²SCAN single point (14 atoms, 192 k-points): 43 s on 4 vCPUs (Intel Xeon).", "Together these used 5.3 vCPU-minutes."]}}